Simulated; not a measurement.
{"series": "Binding of C₃H₂O₄²⁻, to give Sc(III) with n × malonate, at a net charge of +3 − 2n", "what_changes": "the number of ligands, n", "about": "These values are gathered from the members' own records, and the series may have further members that aren't given here. A pair of members is compared in the methods that have both. The methods disagree on it if two put it in opposite orders, each by more than any stated margin, and it's otherwise too close to tell if one is within that margin. Signs are counted likewise. A percentage is null where the mean size is within the margin. Agreement between methods doesn't show that they're right.", "quantities": [{"quantity": "log₁₀ K of binding, with 12 outer waters", "methods_and_checks": ["Single points in def2-TZVPD and SMD water, with any CCSD(T) in a local approximation (DLPNO) and near its basis limit, on B3LYP-D4's structures and vibrations of the lowest forms that a learned potential proposed, at 25 °C. Any CCSD(T) has ωB97M-V's outer waters. All methods share their arrangements, which scatter by about 6 kJ/mol a solute, so small differences between members may be chance. Against 553 binding constants that were measured, or follow from measured constants, ωB97M-V's values with 12 outer waters were 2.5 powers of ten off on average (50% of their mean size), with a mean error of +1.8. The other methods' average misses were: PBE0-D3(BJ) 3.3, r²SCAN-D4 2.9, CCSD(T) 2.5 (on 131). Between like-charged cases that differ only in the ion or the ligand, the 2741 changes were off by 67% of their measured mean size, and 92% of the 1754 of a power of ten or more had the right sign. Within one oxidation state, the 2708 changes were off by 67% of their measured mean size, and 92% of the 1736 of a power of ten or more had the right sign. The check of ωB97M-V, whose marks were 2 powers of ten, 50% and 85%, was missed."], "members": [{"member": "n = 1", "note": "[Sc(H₂O)₇]³⁺ + C₃H₂O₄²⁻ ⇌ [Sc(C₃H₂O₄)(H₂O)₄]⁺ + 3 H₂O.", "ωB97M-V": 12.0, "PBE0-D3(BJ)": 16.2, "r²SCAN-D4": 13.3, "CCSD(T)": 14.3}, {"member": "n = 2", "note": "[Sc(C₃H₂O₄)(H₂O)₄]⁺ + C₃H₂O₄²⁻ ⇌ [Sc(C₃H₂O₄)₂(H₂O)₂]⁻ + 2 H₂O.", "ωB97M-V": 4.4, "PBE0-D3(BJ)": 5.3, "r²SCAN-D4": 4.4}], "agreement": {"margin": 0.5, "all methods": {"on_each_member's_sign": {"agree": 2, "disagree": 0}, "on_each_pair's_order": {"agree": 1, "disagree": 0}}, "PBE0-D3(BJ) against ωB97M-V": {"on_each_member's_sign": {"agree": 2, "disagree": 0}, "on_each_pair's_order": {"agree": 1, "disagree": 0}, "mean_difference": 2.55, "mean_absolute_difference_as_percent_of_the_mean_size": 31.1, "mean_absolute_difference_in_changes_between_members_as_percent_of_their_mean_size": 43.4}, "r²SCAN-D4 against ωB97M-V": {"on_each_member's_sign": {"agree": 2, "disagree": 0}, "on_each_pair's_order": {"agree": 1, "disagree": 0}, "mean_difference": 0.65, "mean_absolute_difference_as_percent_of_the_mean_size": 7.9, "mean_absolute_difference_in_changes_between_members_as_percent_of_their_mean_size": 17.1}}}, {"quantity": "log₁₀ K of binding, with no outer waters", "methods_and_checks": ["Single points in def2-TZVPD and SMD water, with any CCSD(T) in a local approximation (DLPNO) and near its basis limit, on B3LYP-D4's structures and vibrations of the lowest forms that a learned potential proposed, at 25 °C. Each species' form was chosen by ωB97M-V, allowing for outer waters, and so needn't be its lowest without them, or in another method. Against 553 binding constants that were measured, or follow from measured constants, ωB97M-V's values with no outer waters were 9.3 powers of ten off on average (185% of their mean size), with a mean error of +9.3. The other methods' average misses were: PBE0-D3(BJ) 10.0, r²SCAN-D4 10.1, LC-ωPBE-D3(BJ) 10.4, CCSD(T) 9.1 (on 188). Between like-charged cases that differ only in the ion or the ligand, the 2741 changes were off by 121% of their measured mean size, and 93% of the 1754 of a power of ten or more had the right sign. Within one oxidation state, the 2708 changes were off by 120% of their measured mean size, and 93% of the 1736 of a power of ten or more had the right sign. The check of ωB97M-V, whose marks were 2 powers of ten, 50% and 85%, was missed."], "members": [{"member": "n = 1", "note": "[Sc(H₂O)₇]³⁺ + C₃H₂O₄²⁻ ⇌ [Sc(C₃H₂O₄)(H₂O)₄]⁺ + 3 H₂O.", "ωB97M-V": 22.3, "PBE0-D3(BJ)": 24.0, "r²SCAN-D4": 22.7, "LC-ωPBE-D3(BJ)": 24.0, "CCSD(T)": 24.6}, {"member": "n = 2", "note": "[Sc(C₃H₂O₄)(H₂O)₄]⁺ + C₃H₂O₄²⁻ ⇌ [Sc(C₃H₂O₄)₂(H₂O)₂]⁻ + 2 H₂O.", "ωB97M-V": 17.0, "PBE0-D3(BJ)": 17.3, "r²SCAN-D4": 17.5, "LC-ωPBE-D3(BJ)": 17.2}], "agreement": {"margin": 0.5, "all methods": {"on_each_member's_sign": {"agree": 2, "disagree": 0}, "on_each_pair's_order": {"agree": 1, "disagree": 0}}, "PBE0-D3(BJ) against ωB97M-V": {"on_each_member's_sign": {"agree": 2, "disagree": 0}, "on_each_pair's_order": {"agree": 1, "disagree": 0}, "mean_difference": 1.0, "mean_absolute_difference_as_percent_of_the_mean_size": 5.1, "mean_absolute_difference_in_changes_between_members_as_percent_of_their_mean_size": 26.4}, "r²SCAN-D4 against ωB97M-V": {"on_each_member's_sign": {"agree": 2, "disagree": 0}, "on_each_pair's_order": {"agree": 1, "disagree": 0}, "mean_difference": 0.45, "mean_absolute_difference_as_percent_of_the_mean_size": 2.3, "mean_absolute_difference_in_changes_between_members_as_percent_of_their_mean_size": 1.9}, "LC-ωPBE-D3(BJ) against ωB97M-V": {"on_each_member's_sign": {"agree": 2, "disagree": 0}, "on_each_pair's_order": {"agree": 1, "disagree": 0}, "mean_difference": 0.95, "mean_absolute_difference_as_percent_of_the_mean_size": 4.8, "mean_absolute_difference_in_changes_between_members_as_percent_of_their_mean_size": 28.3}}}, {"quantity": "the product's shortest bond from the centre to that ligand, in Å", "methods_and_checks": ["B3LYP-D4 in C-PCM water, with no outer waters. Each species' form was chosen by ωB97M-V, allowing for outer waters, and so needn't be its lowest without them, or in another method."], "members": [{"member": "n = 1", "note": "In [Sc(C₃H₂O₄)(H₂O)₄]⁺.", "B3LYP-D4": 2.015}, {"member": "n = 2", "note": "In [Sc(C₃H₂O₄)₂(H₂O)₂]⁻.", "B3LYP-D4": 2.051}]}]}